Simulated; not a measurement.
{"formula": "Sr2B2O5", "space_group": "P2_1/c", "property": "electric field gradients and quadrupole couplings", "method": {"name": "r²SCAN", "program": "dft", "known_error": "In our tests on 74 crystals, 83 quadrupole couplings of various elements lay typically 10% from the measured ones, and within 25% four times in five, though small ones can be far off."}, "notes": ["The gradients are for atoms at rest. Vzz is the tensor's principal value of largest size. A coupling is the size of eQVzz/h, for the isotope's tabulated quadrupole moment Q (Stone, IAEA, INDC(NDS)-0833, 2021). A site's number counts its element's sites in the structure's order.", "The remaining notes are on the crystal's structure and ground state.", "The gap in r²SCAN is typically 20 to 30% too narrow, by our tests."], "caution": "The crystal's structure or ground state is in some doubt; see the notes after the results.", "structure": {"cell": {"a": 7.768, "b": 5.337, "c": 11.877, "beta": 92.86}, "sites": [["Sr", "4e", 0.1186, 0.0459, 0.368], ["Sr", "4e", 0.376, 0.5883, 0.1604], ["B", "4e", 0.1602, 0.0451, 0.0837], ["B", "4e", 0.34, 0.5695, 0.4046], ["O", "4e", 0.0989, 0.5963, 0.6682], ["O", "4e", 0.1461, 0.2029, 0.5718], ["O", "4e", 0.2521, 0.6044, 0.5055], ["O", "4e", 0.3568, 0.1542, 0.8534], ["O", "4e", 0.3932, 0.7133, 0.8577]], "relaxed_in": "r²SCAN", "starting_structure": "a measured one from the Crystallography Open Database"}, "values": {"sites": {"Sr1": {"Vzz_1e21_V_per_m2": 5.87, "asymmetry": 0.29, "isotope": "87Sr", "quadrupole_coupling_size_MHz": 43.3, "highest_NQR_line_MHz": 7.16}, "Sr2": {"Vzz_1e21_V_per_m2": 4.39, "asymmetry": 0.52, "isotope": "87Sr", "quadrupole_coupling_size_MHz": 32.4, "highest_NQR_line_MHz": 5.27}, "B1": {"Vzz_1e21_V_per_m2": 2.55, "asymmetry": 0.61, "Vzz_axis": "at 89° to its shortest bond (to O)", "isotope": "11B", "quadrupole_coupling_size_MHz": 2.5, "highest_NQR_line_MHz": 1.33}, "B2": {"Vzz_1e21_V_per_m2": 2.6, "asymmetry": 0.5, "Vzz_axis": "at 88° to its shortest bond (to O)", "isotope": "11B", "quadrupole_coupling_size_MHz": 2.55, "highest_NQR_line_MHz": 1.33}, "O1": {"Vzz_1e21_V_per_m2": -6.31, "asymmetry": 0.57, "isotope": "17O", "quadrupole_coupling_size_MHz": 3.91, "highest_NQR_line_MHz": 1.11}, "O2": {"Vzz_1e21_V_per_m2": -6.27, "asymmetry": 0.67, "isotope": "17O", "quadrupole_coupling_size_MHz": 3.88, "highest_NQR_line_MHz": 1.09}, "O3": {"Vzz_1e21_V_per_m2": 8.66, "asymmetry": 0.53, "isotope": "17O", "quadrupole_coupling_size_MHz": 5.36, "highest_NQR_line_MHz": 1.53}, "O4": {"Vzz_1e21_V_per_m2": -6.23, "asymmetry": 0.46, "isotope": "17O", "quadrupole_coupling_size_MHz": 3.85, "highest_NQR_line_MHz": 1.11}, "O5": {"Vzz_1e21_V_per_m2": -5.97, "asymmetry": 0.48, "isotope": "17O", "quadrupole_coupling_size_MHz": 3.7, "highest_NQR_line_MHz": 1.06}}}, "ground_state": {"method": "r²SCAN", "program": "dft", "energy_above_hull_meV_per_atom": 3, "magnetic_order": "none"}, "notes_on_the_results": {"notes": ["By Löwdin's projections, B1's p orbital along the axis of Vzz holds 0.54 electrons, and the two across it 0.64 each on average; B2's p orbital along the axis of Vzz holds 0.54 electrons, and the two across it 0.64 each on average. These counts move charge from anions to cations, so they compare only between sites with like neighbours, and to about 0.03 electron. In our tests an imbalance of under 0.2 electron followed the gradient poorly.", "The remaining notes are on the crystal's structure and ground state.", "Learned potentials relaxed some other structures of this formula and put them higher, and DFT didn't calculate them, so one may still be lower."]}, "run_times": {"this_property": ["r²SCAN single point with electric field gradients (36 atoms, 80 k-points): 8 s on 16 vCPUs (AMD EPYC).", "r²SCAN single point (36 atoms, 80 k-points): 19 s on 16 vCPUs (AMD EPYC).", "Together these used 7.2 vCPU-minutes."]}}